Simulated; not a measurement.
{"formula": "Rb5Br4F", "space_group": "I4", "property": "effective masses", "method": {"name": "r²SCAN+rVV10 without spin–orbit coupling or phonons, as the bare bands' conductivity masses, averaged over each edge's carriers at 300 K", "program": "The DFT code and BoltzTraP2 26.3.1", "known_error": "We have no test on bands as narrow as its holes', whose masses depend strongly on the functional, and whose real carriers often hop as small polarons, while in our tests the electrons' masses of 12 semiconductors were 8% off HSE06's."}, "notes": ["A carrier's mass is the harmonic mean over directions.", "The distance to the next band is the least at one k-point, among the states within 0.1 eV of the edge.", "Spin–orbit coupling splits a degenerate valence top, and can make the holes' density-of-states mass lighter.", "The remaining notes are on the crystal's structure and ground state.", "The gap of a halide in r²SCAN+rVV10 is typically 25 to 35% too narrow, by our tests."], "values": {"electron_mass_mₑ": 0.41, "electron_masses_by_direction_mₑ": {"in the ab plane": 0.41, "along c": 0.39}, "electron_density_of_states_mass_mₑ": 0.4, "effective_density_of_conduction_states_at_300_K_per_cm3": 6.3e+18, "conduction_bottom_at": "Γ", "distance_to_the_next_conduction_band_eV": 1.71, "hole_mass_mₑ": 3.7, "hole_masses_by_direction_mₑ": {"in the ab plane": 2.9, "along c": 7.5}, "hole_density_of_states_mass_mₑ": 7.0, "effective_density_of_valence_states_at_300_K_per_cm3": 4.7e+20, "valence_top_at": "Γ", "distance_to_the_next_valence_band_eV": 0.0}, "structure": {"cell": {"a": 10.376, "c": 6.772}, "sites": [["Rb", "2a", 0, 0, 0], ["Rb", "8c", 0.0894, 0.2658, 0.4418], ["Br", "8c", 0.0884, 0.3023, 0.9394], ["F", "2a", 0, 0, 0.4033]], "relaxed_in": "r²SCAN+rVV10", "starting_structure": "a calculated one from the Alexandria database"}, "ground_state": {"method": "r²SCAN+rVV10", "program": "dft", "energy_above_hull_meV_per_atom": 46, "magnetic_order": "none"}, "notes_on_the_results": {"notes": ["Two bands meet at the valence top, to within 5 meV."]}, "run_times": {"this_property": ["r²SCAN+rVV10 single point with band energies, 2 runs (10 atoms, 32 k-points): 18 s (bands at 24 k-points) and 21 s (bands at 28 k-points) on 4 vCPUs (Intel Xeon).", "r²SCAN+rVV10 single point with band energies, 4 runs (10 atoms, 32 k-points): from 19 s (bands at 180 k-points) to 40 s (bands at 320 k-points) on 16 vCPUs (Intel Xeon), summing to 1.9 min.", "BoltzTraP2, band interpolation and Boltzmann transport (10 atoms, 9 bands, 461 irreducible k-points): 15 s on 4 vCPUs (Intel Xeon).", "Together these used 34 vCPU-minutes."]}}